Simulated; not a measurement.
{"formula": "TaWMo", "space_group": "P3m1", "property": "plasma frequency and Fermi velocity", "method": {"name": "r²SCAN", "program": "The DFT code and BoltzTraP2 26.3.1", "known_error": "In our tests on 28 metals, its plasma frequencies missed the measured ones by 13% in the median and were mostly too high, most of all in the magnets Fe and FeSn, at 1.7 and 2.6 times the measured."}, "notes": ["BoltzTraP2 interpolated the bands from 449 irreducible k-points. The sums over the Fermi surface are at 300 K, without spin–orbit coupling. The plasma frequency is Drude's, unscreened. All electrons are taken to have one mean free path λ, which isn't calculated. Correlations that make electrons heavier are left out."], "caution": "The crystal's structure or ground state is in some doubt; see the notes after the results.", "values": {"plasma_frequency_eV": 7.04, "rms_fermi_velocity_1e5_m_per_s": 8.69, "resistivity_times_mean_free_path_1e-16_ohm_m2": 8.98, "lowest_plasma_frequency_eV": 6.85, "highest_plasma_frequency_eV": 7.39, "resistivity_times_mean_free_path_along_best_axis_1e-16_ohm_m2": 8.29, "resistivity_times_mean_free_path_along_worst_axis_1e-16_ohm_m2": 9.38}, "structure": {"cell": {"a": 4.51, "c": 2.791}, "sites": [["Ta", "1a", 0, 0, 0], ["W", "1b", "1/3", "2/3", 0.3532], ["Mo", "1c", "2/3", "1/3", 0.668]], "relaxed_in": "r²SCAN", "starting_structure": "a calculated one from the Alexandria database"}, "ground_state": {"method": "r²SCAN", "program": "dft", "energy_above_hull_meV_per_atom": 61, "magnetic_order": "none"}, "notes_on_the_results": {"notes": ["The plasma frequency is 6.85 eV in the ab plane and 7.39 along c, with a root mean square of 7.04. On their own k-mesh, these sums have 0.41 states per eV and atom at the Fermi level.", "The resistivity times λ is 9.38 × 10⁻¹⁶ Ω m² in the ab plane and 8.29 along c, with a harmonic mean of 8.98.", "The remaining notes are on the crystal's structure and ground state.", "Another structure of this formula, one from Alexandria in space group I4mm, lies 54 meV per atom below the crystal."]}, "run_times": {"this_property": ["r²SCAN single point with band energies, 3 runs (3 atoms, 1,050 k-points): from 13 s (bands at 190 k-points) to 18 s (bands at 449 k-points) on 4 vCPUs (Intel Xeon), summing to 44 s.", "BoltzTraP2, band interpolation and Boltzmann transport, 2 runs (3 atoms, 3 bands): 7 s (190 irreducible k-points) and 7 s (449 irreducible k-points) on 4 vCPUs (AMD EPYC).", "Together these used 3.9 vCPU-minutes."]}}